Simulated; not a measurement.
{"formula": "Sc3CuO", "space_group": "Pm-3m", "property": "relaxed structure and formation energy", "method": {"name": "r²SCAN", "program": "dft", "known_error": "On compounds other than oxides and halides in our tests, it missed measured formation enthalpies by 0.06 eV per atom and volumes by 1.6% on average. Its competing phases and elements may have used any of our builds. Put on one zero, their energies agreed within 0.13 meV per atom in nine of ten, but about one magnetic run in fifty ended in another state."}, "notes": ["A learned potential took the relaxation's first steps, and DFT finished it. No distortion of lower symmetry was looked for, except any that an order of spins or orbitals brings, so the crystal may be unstable against one.", "The hull is built from a list of measured and predicted phases of these elements, in the same method. Most of those were relaxed by a learned potential and then loosely by DFT, which in a few left the potential's cell as it was.", "In our tests the cohesive energies of 22 transition metals missed by 0.4 eV per atom on average, and a compound carries its elements' errors in proportion.", "The states at the Fermi level are averaged over about 0.1 eV.", "The formation energy is relative to hcp Sc (ferromagnetic in r²SCAN, unlike the real metal; the moments lower that metal by about 40 meV per Sc atom), fcc Cu and O₂ molecules.", "r²SCAN binds monovalent Cu in oxides too weakly against divalent Cu and the metal, by about 0.1 eV for each Cu atom in our test against measurement. So it makes Cu₂O unstable against CuO and Cu, though the real one is stable."], "values": {"formation_energy_eV_per_atom": -1.372, "energy_above_hull_meV_per_atom": 106, "cohesive_energy_eV_per_atom": 5.14, "band_gap_eV": 0.0, "states_at_fermi_level_per_eV_per_atom": 0.75, "unenhanced_sommerfeld_coefficient_mJ_per_K2_per_mol_of_atoms": 1.76, "density_g_per_cm3": 4.41, "volume_Å3_per_atom": 16.15, "magnetic_order": "none", "dimensions_of_bonding": 3, "is_polar": false, "nearest_neighbours_Å": {"Sc–O": 2.16, "Sc–Cu": 3.06}, "neighbours": {"Sc": "2 O at 2.16 Å (180° apart), 8 Sc at 3.06 Å and 4 Cu at 3.06 Å", "Cu": "12 Sc at 3.06 Å [cuboctahedron]", "O": "6 Sc at 2.16 Å [OSc₆ octahedron]"}, "lowest_mixture_of_other_formulas": [{"formula": "Sc6Cu2O", "space_group": "P2_1/c", "share_of_atoms": 0.72, "formation_energy_eV_per_atom": -0.869, "structure_is_from": "Alexandria"}, {"formula": "Sc2O3", "space_group": "Ia-3", "share_of_atoms": 0.2, "formation_energy_eV_per_atom": -3.857, "structure_is_from": "the Materials Project"}, {"formula": "ScCu", "space_group": "Pm-3m", "share_of_atoms": 0.08, "formation_energy_eV_per_atom": -0.27, "structure_is_from": "the Materials Project"}], "energy_above_that_mixture_meV_per_atom": 47}, "structure": {"cell": {"a": 4.322}, "sites": [["Sc", "3c", 0, 0.5, 0.5], ["Cu", "1a", 0, 0, 0], ["O", "1b", 0.5, 0.5, 0.5]], "relaxed_in": "r²SCAN", "before_relaxation": {"source": "a calculated one from the Alexandria database", "space_group": "Pm-3m", "cell": {"a": 4.347}, "sites": [["Sc", "3c", 0, 0.5, 0.5], ["Cu", "1a", 0, 0, 0], ["O", "1b", 0.5, 0.5, 0.5]]}}, "notes_on_the_results": {"notes": ["The crystal lies 106 meV per atom above another structure of this formula, one from our own calculations in space group R-3c. That structure has a formation energy of −1.478 eV per atom and 15.9 Å³ per atom, and is listed with 10 atoms in its primitive cell. On its own mesh of k-points, that structure's gap is zero in r²SCAN.", "No lower state came from starting with parallel or opposed spins."]}, "run_times": {"relaxation_and_ground_state": ["The learned potential PET-MAD, first guess at the structure, which DFT may not use (5 atoms): 10 s on 4 vCPUs (AMD EPYC).", "r²SCAN single point, 11 runs: from 5 s (5 atoms, 108 k-points, spin-polarised) to 29 s (10 atoms, 216 k-points, spin-polarised, light settings) on 4 vCPUs (Intel Xeon), summing to 2.2 min.", "r²SCAN relaxation (5 atoms, 500 k-points, 5 steps): 10 s on 4 vCPUs (Intel Xeon).", "r²SCAN single point with band energies (5 atoms, 9×9×9 k-mesh, bands at 118 k-points): 8 s on 4 vCPUs (Intel Xeon).", "Together these used 11 vCPU-minutes."]}}